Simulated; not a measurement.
{"formula": "SrFeCuAs2", "space_group": "I-4m2", "property": "magnetic ground state among collinear orders", "method": {"name": "r²SCAN", "program": "dft", "known_error": "On metals of V to Ni other than oxides and halides in our tests, it told rightly whether a magnet has a net moment or is an antiferromagnet in 82 of 96, made strong magnets' net moments 14% too large on average, and gave moments to 13 of 22 that have no magnetic order. Its competing phases and elements may have used any of our builds. Put on one zero, their energies agreed within 0.13 meV per atom in nine of ten, but about one magnetic run in fifty ended in another state."}, "notes": ["The moments are spins alone, and a site's is that within a sphere whose radius is about 0.4 of its atom's shortest bond.", "Plain r²SCAN's moments in the antiferromagnetic metals that we tested were about right where the measured ones are large, but 1 to 2 μB too high where those are about 2 μB or less. Plain r²SCAN also gives moments, small or large, to many metals that have no magnetic order."], "caution": "Some of these results are doubtful; see the notes after them.", "values": {"magnetic_order": "antiferromagnetic", "kind_of_order_is_decided_in_this_method": true, "net_moment_μB_per_formula_unit": 0.0, "site_moments_μB": {"Fe": [3.04, -3.04]}, "list_of_orders": [{"order": "the ground state's order (spins opposed in all of the Fe–Fe pairs at 4.00 Å and half at 6.85 Å)", "energy_meV_per_magnetic_atom": -345}, {"order": "spins opposed in half of the Fe–Fe pairs at 4.00 Å and half at 6.85 Å", "energy_meV_per_magnetic_atom": -124}, {"order": "parallel spins", "energy_meV_per_magnetic_atom": 0}, {"order": "spins opposed in none of the Fe–Fe pairs at 4.00 Å and all at 6.85 Å", "energy_meV_per_magnetic_atom": 21}]}, "structure": {"cell": {"a": 4.003, "c": 12.407}, "sites": [["Sr", "2a", 0, 0, 0], ["Fe", "2c", 0, 0.5, 0.25], ["Cu", "2d", 0, 0.5, 0.75], ["As", "4e", 0, 0, 0.3612]], "relaxed_in": "r²SCAN", "starting_structure": "a calculated one from the Alexandria database"}, "ground_state": {"method": "r²SCAN", "program": "dft", "energy_above_hull_meV_per_atom": 0}, "notes_on_the_results": {"notes": ["By their coarse meshes of k-points, the list's energies can be several meV off.", "Spins are opposed in all of the Fe–Fe pairs at 4.00 Å and in none at 5.66 Å. The spins form alternating (110) layers, 2.8 Å apart.", "This is the lowest state found from five collinear starts. The list's distances and energies, per Fe, are from rougher runs with fewer k-points, on the structure relaxed from parallel spins. With the two compared states relaxed and with the full k-points, this state lies 348 meV per Fe below parallel spins. The list leaves out the state without moments, which lies at +1079."]}}